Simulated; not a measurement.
{"step": "CH3NCH* → CH2NCH* + H*", "face": "NiSi(010)", "about": "Part of a network of reactions for the thermal atomic layer deposition of NiSi on itself. The slab was cut from the crystal at rev-vdW-DF2's lattice (a = 5.156, b = 3.364, c = 5.600 Å), and is 6.7 Å thick, with its lowest 40% of atoms held and Ni and Si outermost. In rev-vdW-DF2 its surface energy is 16% above that of the lowest face that was tried, (111), at chemical potentials midway between those of the film's equilibria with its two neighbouring solids. In rev-vdW-DF2's tests of this slab with Cl, CO and an adatom, a finer k-mesh than the energies' moved an energy of adsorption by up to 0.01 eV (0.9%), a wider cell (where the site was the same) by 0.05 eV (3.9%), and more held layers by 0.03 eV (2.3%), where the percentages are of those energies' mean size. Large adsorbates in the wide cell also shift the top atoms sideways, by up to 0.5 Å, which those tests don't cover. ", "method": "Plane-wave PAW DFT in our DFT code. rev-vdW-DF2 made the structures and vibrations, from starts that learned potentials proposed, and r²SCAN+rVV10, optB88-vdW and RPBE are single points on those structures. optB88-vdW is close kin to rev-vdW-DF2, so their agreement shows little, and RPBE has no dispersion, so it binds large fragments too weakly. A star marks what is adsorbed. Each fragment is alone in its cell on a clean face, where a film that grows is crowded and rough. Energies are electronic, with no zero-point energy unless they say so. The slab is Ni40Si40, with its lowest 32 atoms held, in a cell of 1.16 nm² by 22.5 Å, with a dipole correction. Its k-mesh is 2×2 shifted for structures and 3×3 shifted for energies, which are extrapolated from a Gaussian smearing of 0.2 eV. Each energy had a search for lower electronic states. rev-vdW-DF2's also tested for a magnet, and the other methods have spin only where it found one. Wavenumbers are with the slab held still, so by the reduced mass the stretch of a bond to one of its atoms is too low, by up to about half where that atom is much the lighter. Reactants and products are each at their lowest found, and apart, from runs that aren't among those timed here. Atoms count as bonded within 1.22 times the sum of their covalent radii plus 0.1 Å, and hollows of different stacking aren't told apart.", "search": "The learned potential PET-MAD began 18 scans and 40 guesses with the bonds half made, and refined the lowest, which it also tried at 24 other places. Another learned potential climbed from 32 copies of the lowest tops. DFT tried 2 of the lowest paths, and a lower one may exist. Moves between sites and conformers are taken to be faster than the step. One calculator jumped between all these structures, which is the likely cause of any warning on its trajectory's energy.", "known_errors": ["Against 15 barriers of small molecules on Ru, Rh, Ir and NiAl, derived from measurements (three are those of functionals that match molecular beams, one of them RPBE), the mean absolute error was 0.41 eV (46% of the mean size) in rev-vdW-DF2, 0.50 (55%) in r²SCAN+rVV10, 0.35 (39%) in optB88-vdW and 0.16 (18%) in RPBE. On average rev-vdW-DF2 put the 7 from the gas 0.56 eV (77%) too low, the 5 splittings on the surface 0.29 eV (31%) too low and the 3 recombinations 0.28 eV (22%) too high. In rev-vdW-DF2, 29 differences between them of over 0.2 eV (0.87 on average) were 58% off, and 86% had the right sign. So rev-vdW-DF2 missed our pass mark (0.2 eV and 25%, with differences under 50% off and 85% right in sign). RPBE met it. Trends between faces are barely tested. No measured case had a halogen, a precursor or a large ligand, or was on Mo or a silicide.", "A random 162 steps were searched again on PET-MAD alone, about three times as hard and from another seed. In rev-vdW-DF2 its top was over 0.1 eV lower (about 14% of a typical barrier) in 24, and that much higher in 11. Only 10 of the lower ones were converged saddles that lead to the products, and those were at most 0.5 eV lower.", "As a test of the program alone, VASP made r²SCAN+rVV10 single points on the same structures for 1099 steps of smaller fragments without spin. Its barriers differed from our DFT code's by a mean 0.004 eV (0.6% of their mean size), and by at most 0.03."], "outcome": "The top is a saddle that was converged on DFT's forces, with a negative curvature along its mode. DFT relaxations from its two sides gave the structures before and after it. Those could stop at 0.05 eV/Å, so either may be a shelf and no true minimum.", "top_above_the_reactants_eV": {"rev-vdW-DF2": 0.75, "r²SCAN+rVV10": 0.71, "optB88-vdW": 0.8, "RPBE": 0.94, "range": "0.23 eV, 29% of their mean size (0.09 eV without RPBE)"}, "reaction_energy_eV": {"rev-vdW-DF2": 0.08, "r²SCAN+rVV10": -0.08, "optB88-vdW": 0.12, "RPBE": 0.33, "range": "0.41 eV, 269% of their mean size (0.20 eV without RPBE)", "signs": "differ"}, "rates": {"about": "By transition-state theory, at kT/h over the highest in free energy of the top and the two sides, with no tunnelling, diffusion or count of equivalent paths. Where two fragments meet, a constant is per site, and is to be multiplied by both coverages. The adsorbate's atoms vibrate harmonically on a rigid slab, with imaginary modes and those under 50 cm⁻¹ raised to that, which understates the entropy of what is loosely bound.", "°C": [200, 300, 400], "forward": {"rev-vdW-DF2_zero_point_change_to_the_top_eV": -0.16, "rev-vdW-DF2_prefactor_over_the_top_at_300_°C_per_s": "8.4e+11", "log10_rate_constant_per_s": {"rev-vdW-DF2": [5.6, 6.8, 7.6], "r²SCAN+rVV10": [6.1, 7.1, 7.9], "optB88-vdW": [5.1, 6.3, 7.1], "RPBE": [3.6, 5.1, 6.1], "range": [2.5, 2.0, 1.8], "range_without_RPBE": [1.0, 0.8, 0.8]}}, "backward": {"rev-vdW-DF2_zero_point_change_to_the_top_eV": -0.04, "rev-vdW-DF2_prefactor_over_the_top_at_300_°C_per_s": "8.0e+12", "log10_rate_constant_per_s": {"rev-vdW-DF2": [6.1, 7.3, 8.2], "r²SCAN+rVV10": [4.9, 6.3, 7.3], "optB88-vdW": [6.0, 7.2, 8.1], "RPBE": [6.8, 7.9, 8.6], "range": [1.9, 1.6, 1.3], "range_without_RPBE": [1.2, 1.0, 0.9]}}}, "in_rev-vdW-DF2": {"apart": {"CH3NCH*": "C to 1 Si; N to 1 Si", "CH2NCH*": "C to 1 Ni and 1 Si; N to 1 Si; C to 1 Si", "H*": "H to 1 Si"}, "along_the_path": {"before": {"eV_against_the_top_on_the_structures_mesh": -0.72, "parting_C4–H7_Å": 1.1, "bonded": "C to 1 Ni and 1 Si; N to 1 Si"}, "top": {"eV_against_the_top_on_the_structures_mesh": 0.0, "parting_C4–H7_Å": 1.61, "bonded": "C to 1 Ni and 1 Si; N to 1 Si; H to 1 Si"}, "after": {"eV_against_the_top_on_the_structures_mesh": -0.3, "parting_C4–H7_Å": 2.83, "bonded": "C to 1 Ni and 1 Si; N to 1 Si; H to 1 Si"}}, "at_the_top": {"bonds_to_the_slab_Å": {"C1–Si(s)": [1.86], "C1–Ni(s)": [2.12], "N3–Si(s)": [1.84], "H7–Si(s)": [1.64]}, "own_bonds_Å": {"C1–H2": 1.1, "C1–N3": 1.41, "N3–C4": 1.34, "C4–H5": 1.09, "C4–H6": 1.09}, "bader_charge_e": -1.62, "bader_charges_e": {"C1": -0.44, "H2": 0.04, "N3": -1.44, "C4": 0.48, "H5": 0.07, "H6": 0.07, "H7": -0.4}, "work_function_eV": {"clean": 5.01, "with_it": 4.4}, "d_band_centre_of_the_bonded_atoms_when_clean_eV": -1.77, "largest_move_of_a_slab_atom_Å": 0.13, "wavenumbers_cm-1": "716i 211 245 331 360 432 486 564 682 710 914 940 998 1158 1261 1269 1387 1464 2993 2999 3102", "structure_Å": "C1 0.00 0.00 1.37; H2 0.50 -0.14 2.34; N3 -1.03 0.95 1.42; C4 -1.06 1.96 2.30; H5 -0.38 1.94 3.15; H6 -2.01 2.50 2.40; H7 -0.44 3.22 1.50; Si(s) 0.07 -1.32 0.06; Ni(s) 1.53 0.42 -0.04; Si(s) -2.05 1.24 -0.09; Si(s) 0.10 3.83 0.08"}}, "run_times": ["a search for a fragment's poses with the learned potential PET-MAD (87 atoms): 696 s on 16 vCPUs (AMD EPYC).", "a search for a step's saddles with the learned potential PET-MAD (87 atoms): 1,585 s on 16 vCPUs (Intel Xeon).", "rev-vdW-DF2 search for a saddle and its ends in our DFT code, with the learned potential PET-MAD choosing the steps (87 atoms): 571 s on 16 vCPUs (AMD EPYC).", "rev-vdW-DF2 relaxation of a slab in our DFT code (80 atoms): 40 s on 16 vCPUs (Intel Xeon).", "rev-vdW-DF2 single point on a slab in our DFT code, with a search for lower electronic states, 3 runs (80 to 87 atoms): 25 to 537 s each on 16 vCPUs (AMD EPYC, Intel Xeon).", "r²SCAN+rVV10 single point on a slab in our DFT code, with a search for lower electronic states, 2 runs (80 to 87 atoms): 243 to 275 s each on 16 vCPUs (AMD EPYC, Intel Xeon).", "optB88-vdW single point on a slab in our DFT code, with a search for lower electronic states, 2 runs (80 to 87 atoms): 48 to 57 s each on 16 vCPUs (AMD EPYC, Intel Xeon).", "RPBE single point on a slab in our DFT code, with a search for lower electronic states, 2 runs (80 to 87 atoms): 28 to 70 s each on 16 vCPUs (AMD EPYC, Intel Xeon).", "searches for saddles and their ends with a learned potential, and not DFT (87 atoms): 17 s on one shared H100.", "rev-vdW-DF2 force constants of an adsorbate by finite differences in our DFT code, 2 runs (87 atoms): 392 to 612 s each on 16 vCPUs (Intel Xeon)."]}